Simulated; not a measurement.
{"formula": "AcSCl", "space_group": "P2_1/c", "property": "spin–orbit splittings at the band edges", "method": {"name": "r²SCAN with spin–orbit coupling", "program": "dft", "known_error": "In our tests on 11 semiconductors with no atom heavier than tellurium, r²SCAN's split-off energies were typically 5% under the measured ones (in Carrier and Wei, arXiv:cond-mat/0403409), while its gaps are usually too narrow, and its spin splittings have had only one test against measurement (Sakano et al., arXiv:1205.3005)."}, "notes": ["The bands, and so the gap, were made self-consistent with spin–orbit coupling, with no atom moved.", "The crystal has an inversion, which with time reversal keeps every level twofold, so no band's spins are split.", "Coordinates of k are in the reciprocal axes of the conventional cell.", "The remaining notes are on the crystal's structure and ground state.", "The gap in r²SCAN+rVV10 is typically 20 to 30% too narrow, by our tests."], "caution": "The crystal's structure or ground state is in some doubt; see the notes after the results.", "values": {"r²SCAN_gap_without_the_coupling_eV": 3.83, "r²SCAN_gap_with_the_coupling_eV": 3.82, "valence_top_at": "near k = (0.24, 0, −0.52)", "conduction_bottom_at": "near k = (0.5, 0.27, 0)", "valence_spin_splitting_meV": 0, "valence_spin_splitting_coefficient_α_eV_Å": 0, "conduction_spin_splitting_meV": 0, "conduction_spin_splitting_coefficient_α_eV_Å": 0}, "structure": {"cell": {"a": 7.297, "b": 7.153, "c": 7.351, "beta": 101.17}, "sites": [["Ac", "4e", 0.1967, 0.0352, 0.2896], ["S", "4e", 0.0461, 0.7511, 0.0106], ["Cl", "4e", 0.4587, 0.2133, 0.6219]], "relaxed_in": "r²SCAN+rVV10", "starting_structure": "a guess, made by putting other elements into another crystal's structure, and relaxing or resizing it with learned potentials"}, "ground_state": {"method": "r²SCAN+rVV10", "program": "dft", "energy_above_hull_meV_per_atom": 21, "magnetic_order": "none"}, "notes_on_the_results": {"notes": ["Without the coupling, neither edge is a threefold level that lies clear of the other bands, so no split-off energy is given.", "The remaining notes are on the crystal's structure and ground state.", "Started from a learned potential's guess instead, DFT relaxes the crystal into another form, with space group P4/nmm and 29.52 Å³ per atom, which is 8 meV per atom lower.", "Another structure of this formula, one from our own calculations in space group R-3m, lies 21 meV per atom below the crystal."]}, "run_times": {"this_property": ["r²SCAN single point, 2 runs (12 atoms): 12 s (24 k-points) and 54 s (96 k-points) on 4 vCPUs.", "r²SCAN single point with band energies, 2 runs (12 atoms, 24 k-points): 13 s (bands at 71 k-points) and 14 s (bands at 88 k-points) on 16 vCPUs (AMD EPYC).", "r²SCAN single point with band energies, 2 runs (12 atoms, 24 k-points): 15 s (bands at 15 k-points) and 19 s (bands at 30 k-points) on 4 vCPUs (AMD EPYC).", "r²SCAN+SOC single point with band energies (12 atoms, 24 k-points, with a search for the band edges over many further k-points): 7.0 min on 16 vCPUs (AMD EPYC).", "Together these used 2.1 vCPU-hours."]}}